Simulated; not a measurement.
{"formula": "C12H12O2", "space_group": "P2_1/c", "property": "band gap", "method": {"name": "HSE06, without phonons or spin–orbit coupling, but for the values that name the coupling", "program": "dft", "known_error": ""}, "notes": ["Coordinates of k are in the reciprocal axes of the conventional cell."], "structure": {"cell": {"a": 6.858, "b": 10.06, "c": 6.37, "beta": 93.62}, "sites": [["C", "4e", 0.0389, 0.1429, 0.1779], ["C", "4e", 0.0934, 0.5, 0.0558], ["C", "4e", 0.1158, 0.5737, 0.2471], ["C", "4e", 0.222, 0.1402, 0.2906], ["C", "4e", 0.2504, 0.0709, 0.4756], ["C", "4e", 0.3326, 0.6499, 0.5271], ["H", "4e", 0.0223, 0.199, 0.0331], ["H", "4e", 0.2342, 0.6222, 0.6483], ["H", "4e", 0.3142, 0.7555, 0.4896], ["H", "4e", 0.3419, 0.1942, 0.228], ["H", "4e", 0.3916, 0.0696, 0.5615], ["H", "4e", 0.4827, 0.6291, 0.5826], ["O", "4e", 0.2977, 0.5706, 0.3431]], "relaxed_in": "r²SCAN+rVV10", "starting_structure": "a measured one from the Crystallography Open Database"}, "values": {"band_gap_eV": 3.46, "gap_type": "indirect", "valence_top_at": "Γ", "conduction_bottom_at": "zone-boundary point k = (0.5, 0, 0)", "least_direct_gap_eV": 3.5, "least_direct_gap_at": "Γ", "band_gap_with_spin_orbit_eV": 3.46}, "ground_state": {"method": "r²SCAN+rVV10", "program": "dft", "energy_above_hull_meV_per_atom": 187, "band_gap_eV": 2.79, "magnetic_order": "none"}, "notes_on_the_results": {"notes": ["Spin–orbit coupling doesn't change the gap in r²SCAN on this structure, and so is taken not to change HSE06's.", "The remaining notes are on the crystal's structure and ground state.", "Its volume ends 6% smaller than in the measured structure from which it began. The calculation leaves out thermal and zero-point expansion."]}, "run_times": {"this_property": ["HSE06 single point with band energies (52 atoms, 24 k-points, bands at 4 k-points): 27 s on 16 vCPUs (AMD EPYC).", "r²SCAN single point, 2 runs (52 atoms): 6 s (24 k-points) and 14 s (90 k-points) on 16 vCPUs (AMD EPYC).", "r²SCAN single point with band energies, 2 runs (52 atoms, 24 k-points): 7 s (bands at 10 k-points) and 17 s (bands at 76 k-points) on 16 vCPUs (AMD EPYC).", "r²SCAN+SOC single point with band energies (52 atoms, 24 k-points, with a search for the band edges over many further k-points): 23 s on 16 vCPUs (AMD EPYC).", "Together these used 25 vCPU-minutes.", "Of these, the runs added for a study of the band edges with spin–orbit coupling (methods run: r²SCAN, r²SCAN+SOC) used 18 vCPU-minutes.", "A calculation may also rest on runs that weren't added for it."]}}